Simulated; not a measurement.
{"title": "A matched pair for the selective deposition of Mo: MoF₆, with no inhibitor, on Mo(110) and on Si₂N₂O", "precursor": "MoF₆ [molybdenum hexafluoride]", "co-reactant": "H₂ [hydrogen]", "series": ["Selective deposition: each precursor, with no inhibitor, on two surfaces. The first is bare Mo(110), and the second is amorphous Si₂N₂O with 1.7 NH₂, 3.4 OH and 3.4 NH per nm²", "Selective deposition: MoF₆ [molybdenum hexafluoride], with no inhibitor, on two surfaces. The first is bare Mo(110), and the second is each member in turn"], "method": "Plane-wave PAW DFT, on periodic slabs. Learned potentials quenched any glass and proposed the poses and paths, and r²SCAN+rVV10 refined the lowest, so it gives the structures, bond lengths and charges. The other functionals' energies are single points on those structures, with hybrids only where the slab has a gap. A lower pose or path may exist, and only a few sorts of first reaction were searched.", "known_errors": "Such calculations failed our test of whether they predict a measured selectivity. A kinetic rule, which we fixed beforehand, turned their energies into a call of growth on one surface, on the other, or with no selectivity. It was right for 22 of 50 published cases (44%), where always saying “no selectivity” is right for 25. Of the 25 selective cases it got 6 and had 3 backwards, and it called 9 of the other 25 selective. Where all the functionals agreed it was right for 19 of 38. On 24 further cases it got 11, as does that same guess. This tests the slabs, the energies and that rule together, and says nothing of any one energy's accuracy. The simpler comparisons of rates that are given here weren't tested themselves, and neither they nor the methods' agreement should be read as a forecast of whether or where a film grows. Each surface is one small, ideal patch, which is taken to stay as it is. A rate is that of the most reactive site that was found, however scarce, so a face with few such sites can seem as reactive as one with many. Steps, grain boundaries, dirt, later reactions, the precursor's decomposition in the gas and the growth of nuclei are left out, so a ratio of first steps' rates isn't a film's selectivity. This method's transition states missed our check against measurements: r²SCAN+rVV10 put 18 of 19, mostly of small molecules on silicon and metals, lower against the gas than experiments do, and was off by 0.38 eV on average (76% of their mean size, or 3.7 decades in a rate at 250 °C), and rev-vdW-DF2 by 0.30 eV (59%). A second check judged r²SCAN+rVV10's mean errors by pass marks that we fixed beforehand. Its measurements are mostly of small molecules, and its desorptions mostly of weakly bound ones, near 200 K. The 55 free-energy barriers to desorption from metals were 22% off, mostly too high, which passes, but is no better than guessing one value for all (rev-vdW-DF2 was 30% off, mostly too low, and misses). Without Au and Ag r²SCAN+rVV10's error is 32%, which would miss. The 31 on bare oxides and graphite were 18% off, which passes (rev-vdW-DF2 was 29% off, and misses). The 20 prefactors of desorption were 1.5 decades off, mostly too high, which only just passes, but is no better than guessing one value for all. The 16 free-energy barriers to a first reaction on metals were 26% off, mostly too low, which misses (rev-vdW-DF2 was 26% off, mostly too low, and misses). The 14 free-energy barriers to a layer's decomposition on metals were 51% off, mostly too high, which misses, and is no better than guessing one value for all (rev-vdW-DF2 was 50% off, and misses). The worst was four times too high, in a perfect layer that left its fragments no free site, and 3 more layers gave no value. The 10 chances that a precursor reacts at a collision were 4.2 decades off, too high in 8, which misses, and is no better than guessing one value for all (rev-vdW-DF2 was 4.0 decades off, too high in 8, and misses). About half of those references are our estimates from the dose that saturates a face, whereas the calculation is for its best site. The 12 chances that H₂ or CH₄ reacts at a collision with a metal were 1.6 decades off, too high in 12, which passes (rev-vdW-DF2 was 1.0 decades off, too high in 10, and passes). The 43 full layers' densities were 27% off, which misses. On metals the outcome was right for 42 of 43 molecules that react on heating, and 18 of 27 that leave whole, which misses. Another 5 of its slowest cases hadn't ended. No rate was checked for a precursor of Mo, Ru or Hf, on a native oxide, or for any precursor on a layer. The Si₂N₂O slab isn't in its lowest form. The values here count from the slab as it was prepared, unless they say otherwise.", "definitions": "Energies are electronic ones, in eV, with no zero-point term. A binding energy, a top and a reaction energy count from the surface and the molecule apart, and are negative where they lie lower. A reaction's top is its highest saddle, or what stands in for one, and its products may lie higher still. Its barrier is that top above the whole molecule's bound state, as it's given. No barrier was searched between that state and the gas or a path's start, so the desorption barrier is taken as the binding's size. A reaction's values are those of the site where its path was followed, and its product may lie lower at another. A table of the fastest reaction's rates takes each method's own fastest at each temperature. Where an earlier saddle is given, though, it does lie between the gas and the bound state, and the top is the highest after it. A star marks what is bound to the surface, and ·H a molecule or ligand that has taken up a hydrogen.", "rates": {"about": "Rates are by transition-state theory, from each named method's energies on r²SCAN+rVV10's structures, with a value for each temperature. The spread is the range of the methods' logarithms. rev-vdW-DF2 and optB88-vdW are close kin, so their agreement shows little. Gases are ideal, with their translation, rigid rotation, symmetry number and spin. Calculated vibrations are r²SCAN+rVV10's harmonic ones, of the whole molecule and of the surface's light atoms that it engages. A small imaginary one counts as real, and any under 50 cm⁻¹ is raised to that. Estimated vibrations come from a rule of ours, which turns a gas's rigid motions into soft vibrations and is fitted to calculated ones, so their prefactors are only typical ones. On 919 calculated states, most of them outside that fit, it misses the free energy's thermal part by 12% on average (about 13-fold in a rate at 280 °C), and by far more with bulky ligands, so it's shifted to match a like calculated state where there is one. Every site is taken to cover 0.2 nm², to match the calculated one, to ignore its neighbours and to trap each molecule that strikes it while it's empty. Desorption follows from that by detailed balance. Where an earlier saddle lies between the gas and the bound molecule, desorption has to cross that too. “At once” marks a constant over kT/h, about 10¹³ s⁻¹, where this theory fails and no spread is given. A reaction's rate is how fast an unreacted site is converted for good, if that were its only reaction. A product can fall back until its by-product leaves, or until a further step uses it up, which is assumed to take a second. Only the time that a site spends unreacted is counted, so a rate can exceed that step's. A reaction with no barrier, whose product lies below the bound molecule, is taken straight from the gas, with no wait as that molecule, so its rate is an upper limit. An H atom that splits off an arriving molecule on a metal is assumed not to return. The rate includes the wait for a molecule, so it can't exceed the collisions, and methods that all reach that limit may still differ on the barrier. Tunnelling, other conformers and a weakly bound molecule's free gliding are left out, so the spread isn't the whole error. These are single steps on an ideal face, and not rates of growth.", "celsius": [250, 400, 550], "pressures_Pa": {"precursor": 10, "co-reactant": 100}}, "surfaces": {"Mo(110)": {"is": "bare Mo(110)", "work_function_eV": {"r²SCAN+rVV10": 4.74}}, "Si₂N₂O": {"is": "amorphous Si₂N₂O with 1.7 NH₂, 3.4 OH and 3.4 NH per nm²", "note": "This is one patch of 1.2 nm² of one glass, whose sites differ from each other and from other patches'. Its top has tetrahedra that share an edge, which may be unusually reactive.", "slab's_band_edges_from_the_vacuum_eV": {"r²SCAN+rVV10": {"highest_filled": -5.58, "lowest_empty": -1.13}, "HSE06-D3(BJ)": {"highest_filled": -6.24, "lowest_empty": -1.03}}}}, "precursor_on_the_clean_surfaces": {"Mo(110)": {"cell": "1.12 nm², 64 atoms before the gas, 3×3 k-points and 570 eV", "whole_molecule": {"held_by": "4 bonds between its F and the face's Mo and 2 bonds between its Mo and the face's Mo", "shortest_distances_Å": {"its F to the face's Mo": 2.07, "its Mo to the face's Mo": 3.21}, "its_most_stretched_bond": "Mo–F, by 13%", "bader_charge_of_the_bound_molecule_e": -1.64, "binding_energy_eV": {"r²SCAN+rVV10": -3.39, "rev-vdW-DF2": -2.59, "optB88-vdW": -2.79, "spread": "0.80 eV (24%)"}, "vibrations": "calculated", "desorption": {"log10_prefactor_per_second_at_400_C": 15.7, "log10_rate_constant_per_second": {"r²SCAN+rVV10": [-15.9, -8.8, -4.3], "rev-vdW-DF2": [-8.1, -2.8, 0.6], "optB88-vdW": [-10.0, -4.3, -0.7], "spread": [7.8, 6.0, 4.9]}}}, "fastest_reaction_by_r²SCAN+rVV10_at_400_C": {"equation": "MoF₆ → MoF₄* + F* + F*", "doubts": ["Some of these results are doubtful; see the notes after them."], "sort": "a reaction in which its Mo–F bond parts", "bader_charge_of_the_gas's_atoms_at_its_end_e": -3.02, "reaction_energy_eV": {"r²SCAN+rVV10": -6.16, "rev-vdW-DF2": -5.26, "optB88-vdW": -5.4, "spread": "0.90 eV (15%)"}, "vibrations": "calculated", "notes_on_the_results": {"doubts": ["No barrier was found on the path to its product, so its rate is an upper limit.", "Its reaction energy is that of a lower form of the product, to which no way was calculated."]}}, "log10_rate_of_the_fastest_reaction_per_site_per_second": {"r²SCAN+rVV10": [4.2, 4.1, 4.1], "rev-vdW-DF2": [4.2, 4.1, 4.1], "optB88-vdW": [4.2, 4.1, 4.1], "spread": [0.0, 0.0, 0.0]}, "other_reactions": [{"equation": "MoF₆ → MoF₄* + F* + F*, in which further bonds part too", "doubts": ["Some of these results are doubtful; see the notes after them."], "r²SCAN+rVV10": {"top_eV": -3.38, "reaction_energy_eV": -6.08}, "notes_on_the_results": {"doubts": ["Bonds other than its own changed too, and the energies include that.", "Its reaction energy is that of a lower form of the product, to which no way was calculated."]}}]}, "Si₂N₂O": {"cell": "1.18 nm², 115 atoms before the gas, 1×1 k-points and 570 eV", "doubts": ["Some of these results are doubtful; see the notes after them."], "whole_molecule": {"held_by": "1 bond between its Mo and the face's O and 5 hydrogen bonds between its F and the face's H", "shortest_distances_Å": {"its Mo to the face's O": 1.83, "its F to the face's H": 1.54}, "its_most_stretched_bond": "Mo–F, by 10%", "bader_charge_of_the_bound_molecule_e": -0.54, "binding_energy_eV": {"r²SCAN+rVV10": -1.29, "rev-vdW-DF2": -1.0, "optB88-vdW": -1.17, "HSE06-D3(BJ)": -1.21, "ωB97M-V": -1.15, "spread": "0.29 eV (22%)"}, "vibrations": "calculated", "desorption": {"log10_prefactor_per_second_at_400_C": 13.2, "log10_rate_constant_per_second": {"r²SCAN+rVV10": [6.6, 8.1, 9.0], "rev-vdW-DF2": [6.7, 8.1, 9.0], "optB88-vdW": [6.5, 8.0, 8.9], "HSE06-D3(BJ)": [5.6, 7.2, 8.3], "spread": [1.1, 0.9, 0.7]}}}, "fastest_reaction_by_r²SCAN+rVV10_at_400_C": {"equation": "O–H* + MoF₆ → O–MoF₅* + HF", "sort": "exchange of its F with the face's O–H", "lengths_at_its_top_Å": {"O–H, parting": 3.07, "Mo–F, parting": 2.8, "Mo–O, forming": 1.81}, "earlier_saddle_on_the_way_to_the_bound_molecule_eV": {"r²SCAN+rVV10": -0.54, "rev-vdW-DF2": -0.25, "optB88-vdW": -0.41, "HSE06-D3(BJ)": -0.35, "spread": "0.29 eV (54%)"}, "barrier_eV": {"r²SCAN+rVV10": 0.4, "rev-vdW-DF2": 0.33, "optB88-vdW": 0.34, "HSE06-D3(BJ)": 0.26, "spread": "0.14 eV (35%)"}, "top_eV": {"r²SCAN+rVV10": -0.89, "rev-vdW-DF2": -0.67, "optB88-vdW": -0.83, "HSE06-D3(BJ)": -0.95, "spread": "0.28 eV (31%)"}, "reaction_energy_with_the_by_product_in_the_gas_eV": {"r²SCAN+rVV10": -0.57, "rev-vdW-DF2": -0.52, "optB88-vdW": -0.65, "HSE06-D3(BJ)": -0.79, "spread": "0.27 eV (47%)"}, "desorption_barrier_of_the_by_product_eV": {"r²SCAN+rVV10": 0.63, "rev-vdW-DF2": 0.53, "optB88-vdW": 0.58, "HSE06-D3(BJ)": 0.51, "spread": "0.12 eV (19%)"}, "vibrations": "calculated and estimated", "log10_prefactor_per_second_at_400_C": 13.6, "notes_on_the_results": {"doubts": ["The bound molecule, or a like form of it, lies on its path, past a saddle at -0.54 eV in r²SCAN+rVV10. That saddle counts in the rate from the gas and in desorption, though another way in might be lower. The top that is given is the highest after it, and its vibrations are estimated."]}}, "log10_rate_of_the_fastest_reaction_per_site_per_second": {"r²SCAN+rVV10": [3.6, 2.6, 1.9], "rev-vdW-DF2": [0.9, 0.4, 0.1], "optB88-vdW": [2.5, 1.6, 1.1], "HSE06-D3(BJ)": [1.9, 1.2, 0.7], "spread": [2.7, 2.2, 1.8]}, "other_reactions": [{"equation": "N–H* + MoF₆ → N–MoF₅* + HF", "r²SCAN+rVV10": {"top_eV": -0.19, "reaction_energy_with_the_by_product_in_the_gas_eV": 0.04}, "notes_on_the_results": {"doubts": ["Bonds other than its own changed too, and the energies include that.", "At its path's end the HF has given its proton to another atom, so its desorption energy includes its forming again."]}}, {"equation": "MoF₆ → MoF₅* + F*, opening one of the face's Si–N bonds", "doubts": ["Some of these results are doubtful; see the notes after them."], "r²SCAN+rVV10": {"top_eV": 0.26, "reaction_energy_eV": -1.58}, "notes_on_the_results": {"doubts": ["One of its bonds parts where no saddle was located, so its saddle is that of another stage."]}}], "notes_on_the_results": {"doubts": ["One of the face's protons moved to, or well towards, another atom under the bound molecule. The binding includes that, and no barrier to it was searched for."]}}}, "co_reactant_on_the_clean_surface": {"Mo(110)": {"cell": "1.12 nm², 64 atoms before the gas, 3×3 k-points and 510 eV", "whole_molecule": {"held_by": "2 bonds between its H and the face's Mo", "shortest_distances_Å": {"its H to the face's Mo": 1.88}, "its_most_stretched_bond": "H–H, by 17%", "bader_charge_of_the_bound_molecule_e": -0.17, "binding_energy_eV": {"r²SCAN+rVV10": -0.5, "rev-vdW-DF2": -0.4, "optB88-vdW": -0.35, "spread": "0.15 eV (30%)"}, "vibrations": "calculated", "desorption": {"log10_prefactor_per_second_at_400_C": 14.4, "log10_rate_constant_per_second": {"r²SCAN+rVV10": [10.2, 11.2, 11.7], "rev-vdW-DF2": [11.1, 11.9, 12.3], "optB88-vdW": [11.6, 12.3, 12.6], "spread": [1.4, 1.1, 0.9]}}}, "fastest_reaction_by_r²SCAN+rVV10_at_400_C": {"equation": "H₂ → H* + H*", "doubts": ["Some of these results are doubtful; see the notes after them."], "sort": "scission of its H–H bond", "lengths_at_its_top_Å": {"H–H, parting": 1.06}, "bader_charge_of_the_gas's_atoms_at_its_end_e": -0.98, "barrier_eV": {"r²SCAN+rVV10": 0.05, "rev-vdW-DF2": 0.07, "optB88-vdW": 0.08, "spread": "0.03 eV"}, "top_eV": {"r²SCAN+rVV10": -0.45, "rev-vdW-DF2": -0.34, "optB88-vdW": -0.27, "spread": "0.18 eV (40%)"}, "reaction_energy_eV": {"r²SCAN+rVV10": -1.62, "rev-vdW-DF2": -1.41, "optB88-vdW": -1.33, "spread": "0.29 eV (18%)"}, "vibrations": "calculated", "log10_prefactor_per_second_at_400_C": 13.0, "notes_on_the_results": {"doubts": ["By r²SCAN+rVV10 at 400 °C its H could return within a second, so its rate holds only if that H is carried off."]}}, "log10_rate_of_the_fastest_reaction_per_site_per_second": {"r²SCAN+rVV10": [6.2, 6.2, 6.1], "rev-vdW-DF2": [6.2, 6.1, 6.0], "optB88-vdW": [6.2, 6.0, 5.9], "spread": [0.0, 0.2, 0.2]}}}, "comparison": {"about": "These are calculated steps on ideal slabs, and no forecast of whether or where a film grows, even where the methods agree. A rule that we built on such steps called 22 of 50 published cases of selective deposition rightly (44%), where always saying “no selectivity” gets 25. What follows comes from the same states as the rates above. The precursor's uptake is how often an empty site gains it for at least a second. Where the bound molecule stays that long, every collision is assumed to count, less any that a calculated saddle before that state turns back. Otherwise it's the collisions times the chance of its likeliest reaction that leaves its central atom there. It has a range where a product can fall back or carry that atom off, or where the whole molecule, if it ignored its neighbours, would fill most sites but leaves within a second, as the further step that uses that state up takes a second or no time. Where r²SCAN+rVV10 has a by-product leave within that second, its calculated exit is the further step, and gives no range.", "log10_of_the_precursor's_uptake_on_Mo(110)_over_that_on_Si₂N₂O": {"r²SCAN+rVV10": [0.6, 1.5, 2.2], "rev-vdW-DF2": [3.3, 3.7, 4.0], "optB88-vdW": [1.7, 2.5, 3.0], "spread": [2.7, 2.2, 1.8]}, "at_400_C": "By r²SCAN+rVV10, on Mo(110) the precursor binds by 3.4 eV and stays, and is assumed to be taken up at every collision, which is an upper limit, as any barrier on its way in is left out. On Si₂N₂O the precursor is taken up by reacting (O–H* + MoF₆ → O–MoF₅* + HF), at about 10^3 s⁻¹. On Si₂N₂O that reaction may have an easier way than the one that is given, so the rate may be too low. Its calculated uptake is at least tenfold faster on Mo(110) by all 3 methods. It's over 1 s⁻¹ on both by all 3 methods."}, "run_times": {"about": "Measured hours of all the calculations that this pair draws on, most of which other records share. A card is a GPU.", "programs": ["dft", "dft", "PET-MAD-S 1.6.0", "simple-dftd3 1.7"], "r²SCAN+rVV10": {"core_hours": 1012.26}, "rev-vdW-DF2": {"core_hours": 44.68}, "optB88-vdW": {"core_hours": 59.78}, "HSE06-D3(BJ)": {"core_hours": 15.57}, "ωB97M-V": {"core_hours": 11.23}, "searches, and other runs": {"core_hours": 144.46, "card_hours": 0.12}}}